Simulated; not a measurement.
{"material": "amorphous Si₆₁Sr₃₉ oxide", "nominal_atomic_percent": {"O": 61.69, "Si": 23.37, "Sr": 14.94}, "how_its_cells_were_made": "The learned potential PET-MAD-S 1.6 cooled 6 melts of about 100 atoms (starting temperature 3600 to 4100 K) at 79 to 91 K/ps, with its pressure corrected to DFT's, to 45% of their starting temperature, and then to 300 K in a few ps. VASP, in r²SCAN+rVV10 without spin, then relaxed each glass's atoms and volume at 0 K. Springs kept the hot anions from pairing. So fast a quench leaves more disorder than a real glass has, and the composition may really crystallise or unmix.", "cell": "Number 5 of 6. One cell's values scatter about the glass's.", "atoms_in_the_cell": {"O": 61, "Si": 23, "Sr": 15}, "structure": {"method": "A learned potential's quench, last relaxed in r²SCAN+rVV10 by our DFT code.", "cubic_cell_side_angstrom": 11.319, "positions_angstrom": {"O": [[9.75, 9.72, 2.76], [6.66, 6.55, 3.77], [0.51, 7.14, 10.07], [2.1, 1.49, 2.98], [8.16, 9.74, 0.78], [1.96, 8.5, 1.36], [0.92, 9.64, 10.47], [6.83, 10.98, 4.8], [6.49, 7.8, 8.92], [11.31, 6.41, 7.52], [8.97, 2.19, 4.17], [4.53, 0.85, 5.07], [3.08, 3.79, 5.01], [3.67, 2.47, 7.56], [9.43, 5.37, 9.98], [1.57, 10.75, 6.35], [5.81, 7.67, 1.53], [2.28, 2.62, 9.95], [7.34, 0.79, 0.4], [7.32, 3.05, 2.42], [7.18, 4.13, 4.8], [11.3, 3.16, 5.06], [6.7, 3.47, 11.05], [1.18, 5.06, 3.35], [8.46, 7.5, 2.12], [5.51, 9.97, 7.62], [5.89, 6.07, 6.21], [1.77, 4.23, 0.61], [9.17, 2.69, 6.69], [8.07, 9.47, 7.81], [0.05, 7.75, 3.38], [4.85, 4.81, 9.54], [9.87, 8.78, 9.31], [4.73, 9.5, 4.36], [6.74, 10.31, 9.96], [8.65, 0.54, 7.93], [4.85, 2.1, 9.87], [9.32, 11.0, 10.09], [10.78, 9.48, 5.2], [3.0, 6.41, 4.77], [8.94, 2.79, 9.34], [11.19, 3.37, 10.58], [11.12, 1.71, 8.22], [2.31, 11.06, 0.92], [9.38, 4.64, 3.29], [10.63, 0.68, 5.53], [3.61, 9.34, 10.7], [3.25, 6.27, 0.71], [5.39, 0.23, 2.63], [1.56, 4.99, 9.22], [7.13, 5.41, 1.35], [3.03, 0.34, 9.19], [3.6, 4.7, 2.71], [2.53, 7.18, 8.26], [10.4, 8.33, 0.54], [8.44, 6.41, 5.73], [9.1, 3.6, 0.6], [10.7, 10.33, 7.67], [4.32, 3.63, 0.58], [0.95, 10.38, 3.19], [0.01, 0.9, 1.44]], "Si": [[2.63, 5.03, 4.07], [5.28, 11.01, 4.19], [1.38, 3.88, 10.34], [6.97, 6.81, 2.17], [3.43, 1.86, 9.0], [7.94, 10.89, 10.95], [11.14, 9.29, 3.62], [11.04, 8.52, 10.36], [11.31, 10.66, 6.2], [8.26, 3.62, 3.69], [2.26, 9.53, 0.22], [7.56, 3.9, 1.01], [9.56, 1.92, 8.1], [9.2, 8.78, 1.54], [6.61, 9.34, 8.62], [5.2, 3.6, 10.48], [1.32, 0.32, 2.19], [3.28, 4.77, 1.12], [7.07, 5.75, 5.2], [9.32, 10.34, 8.5], [10.1, 2.21, 5.43], [1.12, 6.49, 8.64], [9.61, 3.87, 10.36]], "Sr": [[8.82, 6.75, 8.2], [6.6, 8.63, 5.62], [4.85, 7.15, 10.55], [2.1, 1.72, 5.72], [6.19, 0.98, 6.87], [0.66, 6.56, 1.41], [0.52, 0.77, 10.28], [4.85, 0.07, 0.15], [3.75, 7.86, 2.95], [7.98, 0.36, 2.72], [10.85, 5.95, 5.05], [3.86, 5.17, 7.09], [11.32, 3.13, 2.5], [4.42, 2.46, 3.25], [3.01, 9.59, 7.93]]}}, "density": {"method": "The volume that VASP's r²SCAN+rVV10 gave after the learned potential's quench.", "known_error": "It was 4% from the measured density (root mean square) in 45 oxide glasses and dense films.", "g_per_cm3": 3.36}, "thermal_conductivity": {"method": "Calculated by the harmonic theory of Allen and Feldman, in r²SCAN+rVV10 without spin, by our plane-wave PAW DFT code. That relaxed the cell's atoms again at its volume, to 0.003 eV/Å, and found its force constants by perturbation theory, at 500 eV and Γ. They were interpolated to 4×4×4 wavevectors, with the long-ranged forces of the Born charges. A mode's diffusivity sums its couplings to the others by the heat flux, and we gave that sum's delta function a Gaussian's standard deviation of 1.3 meV, which is four spacings of the lower half of the modes. The modes have Bose–Einstein statistics, and the structure is frozen at every temperature. Anharmonicity, the long free paths of sound waves, any electrons' heat and a film's interfaces are left out.", "known_error": "It usually reads low, and it failed its check on films. For about 55 bulk oxide glasses at room temperature, it gave a median 0.8 of the measured value, and 0.65 to 1.1 for eight in ten. About a quarter of those were measured as diffusivities, which we multiplied by our own heat capacities. For 19 oxide and nitride films the median was 0.8 too, but that range was 0.5 to 1.6, and it predicted the changes between one laboratory's films no better than assuming none. In–Zn and In–Ga–Zn oxides read 0.45 to 0.75, and no oxide of Hf or Zr could be checked. Other temperatures are nearly unchecked, and the cold values can be much lower still, as Si₃N₄'s was at 100 K.", "at_300_k_w_per_m_k": 0.581, "along_x_y_and_z_at_300_k_w_per_m_k": [0.522, 0.583, 0.638], "by_temperature_w_per_m_k": {"100 K": 0.342, "150 K": 0.437, "200 K": 0.501, "250 K": 0.546, "300 K": 0.581, "400 K": 0.629, "500 K": 0.659, "600 K": 0.679}}, "dielectric_response": {"method": "Perturbation theory in r²SCAN+rVV10 by our DFT code, on a shifted 2×2×2 mesh, with the ions' part from the harmonic modes at Γ. One soft mode can dominate that part in a cell.", "known_error": "These weren't themselves checked against measurements. In 356 oxide cells both constants were a median 2% above those of a method in VASP, whose static constant erred by about 25% against measured oxides. That one was 1.6 to 1.8 times too high for five of nine films with much La or Zr, and only 0.4 to 0.6 of the four highest measured constants, those of Nb₂O₅, SrTa₂O₆, LaLuO₃ and a bismuth borate.", "electronic_dielectric_constant": 2.59, "static_dielectric_constant": 8.12, "mean_born_charges_e": {"O": -1.75, "Si": 3.06, "Sr": 2.42}}, "run_times": ["r²SCAN+rVV10 relaxation, perturbation theory with a field and Allen–Feldman sums in our DFT code (99 atoms): 371 s on 16 vCPUs (AMD EPYC)."]}